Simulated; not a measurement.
{"formula": "Ca3Pd20Si6", "space_group": "Fm-3m", "property": "optical response and colour of a metal", "method": {"name": "r²SCAN", "program": "dft", "known_error": "In our tests on 21 metals, its reflectance near 633 nm missed the measured one by 4 percentage points in the median, but by 19 to 28 in copper, TiN and AuAl₂, and in an earlier test by 38 in VN."}, "notes": ["The spectrum is that of independent particles, without local fields or spin–orbit coupling. The free electrons' damping isn't calculated, but taken as 0.1 eV. The transitions between bands are smeared by 0.1 eV, and their lifetimes, which would smooth peaks and dips, are left out.", "A reflectance is a flat surface's at normal incidence, and the colour is that of its mirror reflection in daylight. They and ε are means over polarisations. The film is free-standing and has that mean ε, and the sunlight is AM1.5G. The sphere is far smaller than the wavelength, and a value for a range is a mean over photon energy.", "The lowest plasmon is taken as the first energy at which ε₁ rises through zero with an ε₂ under 2, or under 5 if that zero is sharp. The strongest peak of energy loss can lie far higher. Over 8 eV ε₁ often grazes zero, so the plasmon can be many eV wide, and another zero could have counted. Its energy hasn't been tested against measurement."], "values": {"unscreened_plasma_energy_of_free_electrons_eV": 3.19, "lowest_plasmon_eV": 15.3, "interband_onset_eV": null, "reflectance_percent": {"450 nm": 46, "550 nm": 50, "633 nm": 59, "650 nm": 61}, "permittivity_at_633_nm": {"ε1": -6.7, "ε2": 14}, "interband_ε2": {"0.5 eV": 38, "0.75 eV": 30, "1 eV": 35, "1.25 eV": 31, "1.5 eV": 29, "2 eV": 13, "3 eV": 10, "5 eV": 5.8}, "plasmonic_quality_−ε1/ε2_at_633_nm": 0.47, "colour_CIELAB": {"L*": 77, "a*": 5, "b*": 5, "C*": 7}, "sunlight_absorbed_by_an_opaque_piece_percent": 42, "daylight_through_a_10_nm_film_percent": 34, "absorption_of_a_small_sphere_in_water_um2_per_um3": {"400 to 700 nm": 21, "700 to 1350 nm": 4.9}, "mean_interband_ε2_from_800_to_2500_nm": 31}, "structure": {"cell": {"a": 12.225}, "sites": [["Ca", "4a", 0, 0, 0], ["Ca", "8c", 0.25, 0.25, 0.25], ["Pd", "32f", 0.3848, 0.3848, 0.3848], ["Pd", "48h", 0, 0.1727, 0.1727], ["Si", "24e", 0.2675, 0, 0]], "relaxed_in": "r²SCAN", "starting_structure": "a calculated one from the Alexandria database"}, "ground_state": {"method": "r²SCAN", "program": "dft", "energy_above_hull_meV_per_atom": 0, "magnetic_order": "none"}, "notes_on_the_results": {"notes": ["The mean ε₁ first rises through zero at 0.76 eV, but with an ε₂ of 33 that is too damped to count as a plasmon. The lowest zero that is sharp, or has little loss, is the plasmon at 15.30 eV.", "Up to 8 eV, the mean ε₂ of the transitions between bands has a local peak of 5.2 at 7.0 eV. It is already over 1 at 0.3 eV, the lowest energy that is looked at, so no onset is given. A clear window, in which it stays under 1 just above the plasmon, is looked for only where the plasmon lies under 5 eV.", "The absorption of a small sphere of it in water has no strong, clear peak between 0.5 and 5 eV, but rises to 76 μm² per μm³ by 5 eV. The sphere's plasmon needs ε₁ near −3.5 and a small ε₂."]}, "run_times": {"this_property": ["r²SCAN single point with independent-particle optics (29 atoms, 5×5×5 k-mesh, 461 bands, k·p interpolation between the k-points): 5.4 min on 4 vCPUs (Intel Xeon)."]}}